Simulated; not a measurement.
{"series": "TiCl* → Ti* + Cl* on Al₃Ti(110)", "what_changes": "the layer that covers the face", "about": "These values are gathered from the members' own records, and the series may have further members that aren't given here. A pair of members is compared in the methods that have both. The methods disagree on it if two put it in opposite orders, each by more than any stated margin, and it's otherwise too close to tell if one is within that margin. Signs are counted likewise. A percentage is null where the mean size is within the margin. Agreement between methods doesn't show that they're right.", "quantities": [{"quantity": "the top above the reactants, in eV", "methods_and_checks": ["Plane-wave PAW DFT. rev-vdW-DF2 made the structures and vibrations, from starts that learned potentials proposed, and r²SCAN+rVV10, optB88-vdW and RPBE are single points on those structures. optB88-vdW is close kin to rev-vdW-DF2, so their agreement shows little. RPBE has no dispersion, so it binds large fragments too weakly, to the slab and to each other. A star marks what is adsorbed. Energies are electronic, with no zero-point energy unless they say so. PET-MAD ran with D3 dispersion. A covered cell keeps its whole layer, and no barrier to getting through that is counted. Against 15 barriers of small molecules on Ru, Rh, Ir and NiAl, derived from measurements (three are those of functionals that match molecular beams, one of them RPBE), the mean absolute error was 0.41 eV (46% of the mean size) in rev-vdW-DF2, 0.50 (55%) in r²SCAN+rVV10, 0.35 (39%) in optB88-vdW and 0.16 (18%) in RPBE. On average rev-vdW-DF2 put the 7 from the gas 0.56 eV (77%) too low, the 5 splittings on the surface 0.29 eV (31%) too low and the 3 recombinations 0.28 eV (22%) too high. In rev-vdW-DF2, 29 differences between them of over 0.2 eV (0.87 on average) were 58% off, and 86% had the right sign. So rev-vdW-DF2 missed our pass mark (0.2 eV and 25%, with differences under 50% off and 85% right in sign). RPBE met it. Trends between faces are barely tested. No measured case had a halogen, a precursor or a large ligand, or was on Mo or a silicide. That check is of clean faces. Among spectators only two values were checked, water's binding among O on Ru and CO's barrier to burning among O on Rh (with 0.44 of a layer, against the measured 0.5), and the mean absolute error was 0.18 eV (20% of the mean size) in rev-vdW-DF2, 0.33 (37%) in r²SCAN+rVV10, 0.18 (21%) in optB88-vdW and 0.27 (30%) in RPBE. These are too few for a pass."], "members": [{"member": "none", "rev-vdW-DF2": 0.99, "r²SCAN+rVV10": 1.12, "optB88-vdW": 0.97, "RPBE": 1.11}, {"member": "Al(CH3)*, 8 in the cell, or 5.7 a nm²", "note": "On the lowest proposed path DFT found no saddle, and its products relaxed straight back to the reactants. The path may rise further, so the barrier is a lower bound for it. Its own record lists doubts. ", "rev-vdW-DF2": 1.0, "r²SCAN+rVV10": 1.04, "optB88-vdW": 1.01, "RPBE": 0.86}, {"member": "C*, 15 in the cell, or 10.7 a nm²", "note": "Its own record lists doubts. ", "rev-vdW-DF2": 0.29, "r²SCAN+rVV10": 0.28, "optB88-vdW": 0.26, "RPBE": 0.21}], "agreement": {"margin": 0.05, "all methods but RPBE": {"on_each_member's_sign": {"agree": 3, "disagree": 0}, "on_each_pair's_order": {"agree": 2, "disagree": 0, "too_close_to_tell": 1}}, "all methods": {"on_each_member's_sign": {"agree": 3, "disagree": 0}, "on_each_pair's_order": {"agree": 2, "disagree": 0, "too_close_to_tell": 1}}, "r²SCAN+rVV10 against rev-vdW-DF2": {"on_each_member's_sign": {"agree": 3, "disagree": 0}, "on_each_pair's_order": {"agree": 2, "disagree": 0, "too_close_to_tell": 1}, "mean_difference": 0.0533, "mean_absolute_difference_as_percent_of_the_mean_size": 7.9, "mean_absolute_difference_in_changes_between_members_as_percent_of_their_mean_size": 19.7}, "optB88-vdW against rev-vdW-DF2": {"on_each_member's_sign": {"agree": 3, "disagree": 0}, "on_each_pair's_order": {"agree": 2, "disagree": 0, "too_close_to_tell": 1}, "mean_difference": -0.0133, "mean_absolute_difference_as_percent_of_the_mean_size": 2.6, "mean_absolute_difference_in_changes_between_members_as_percent_of_their_mean_size": 5.6}, "RPBE against rev-vdW-DF2": {"on_each_member's_sign": {"agree": 3, "disagree": 0}, "on_each_pair's_order": {"agree": 2, "disagree": 0, "too_close_to_tell": 1}, "mean_difference": -0.0333, "mean_absolute_difference_as_percent_of_the_mean_size": 14.9, "mean_absolute_difference_in_changes_between_members_as_percent_of_their_mean_size": 36.6}}}]}